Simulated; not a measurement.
{"formula": "Pt5Zn", "space_group": "C2/m", "property": "Bader charges", "method": {"name": "r²SCAN, with Bader's analysis of the density", "program": "our DFT code", "known_error": "In our tests on over 100 crystals, our DFT code's and VASP's mean charges of an element differed by 0.01 e in the median, and by about 0.3 e at most, in perchlorates, where our DFT code's match a calculation with all the electrons."}, "notes": ["Sites are numbered by element in the order of the structure's list, and are given only where an element's atoms differ by 0.05 e or more.", "A Bader charge is not an oxidation state: in a salt it's usually smaller, and in an alloy it also counts how the atoms share the space.", "Our own script averages the atoms' charges, and gives any maximum of the density on a bond between two like atoms of a non-metal or metalloid to those atoms.", "Electrons between the atoms, as in an electride, count as an atom's unless the density has a maximum there.", "The values leave out spin–orbit coupling."], "structure": {"cell": {"a": 12.07, "b": 2.774, "c": 5.524, "beta": 103.73}, "sites": [["Pt", "2a", 0, 0, 0], ["Pt", "4i", 0.3335, 0, 0.6678], ["Pt", "4i", 0.3407, 0, 0.176], ["Zn", "2c", 0, 0, 0.5]], "relaxed_in": "r²SCAN", "starting_structure": "a calculated one from the Alexandria database"}, "values": {"mean_charges_e": {"Pt": -0.15, "Zn": 0.76}, "charges_of_unlike_sites_e": {"Pt1": -0.1, "Pt2": -0.15, "Pt3": -0.17}, "mean_basin_volumes_Å3": {"Pt": 16.0, "Zn": 10.0}}, "ground_state": {"method": "r²SCAN", "program": "our DFT code", "energy_above_hull_meV_per_atom": 20, "magnetic_order": "none"}, "notes_on_the_results": {"notes": ["The remaining notes are on the crystal's structure and ground state.", "The crystal lies 20 meV per atom above another structure of this formula, one from Alexandria in space group Cmmm."]}, "run_times": {"this_property": ["Our DFT code, r²SCAN single point with Bader charges (6 atoms, 972 k-points): 53 s on 4 vCPUs (Intel Xeon)."]}}